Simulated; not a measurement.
{"formula": "Cs3ZnH5", "space_group": "I4/mcm", "property": "point defect", "of": {"defect": "interstitial Cs"}, "method": {"name": "HSE06 supercell at one k-point, with the atoms held where r²SCAN left them after a search in PBEsol, and corrected for its size", "program": "VASP 6.6.1, with our DFT code for the band gap and the permittivities, and pydefect 0.10.1 for the correction"}, "notes": ["Charges from +1 to −1 were calculated, in a supercell of 72 atoms whose images lie 11.7 Å apart. There, at one mean-value k-point, away from Γ, VASP relaxed six defect structures with PBEsol, and then, with r²SCAN, the best at each charge that the defect held. A relaxation stops, often at its first step in the second functional, once it is predicted to gain under 4 meV more in the first or 8 meV in the second, and that gain is counted. One that runs out of steps may have up to 50 meV left. The size correction (after Kumagai and Oba) uses a static permittivity of 8.0 to 8.6 by axis.", "Only its likeliest places were calculated, so a lower one may have been missed. Only the nearest neighbours are listed, so longer bonds may be left out.", "The remaining notes are on the crystal's structure and ground state.", "The gap in r²SCAN is typically 20 to 30% too narrow, by our tests."], "caution": "Some of these results are doubtful; see the notes after them.", "values": {"host_band_gap_eV": 3.71, "stable_charges": [1, 0], "transition_levels": [{"charges": "+1/0", "above_valence_band_eV": 3.61, "below_conduction_band_eV": 0.1, "kind": "shallow donor"}]}, "structure": {"cell": {"a": 8.246, "c": 12.206}, "sites": [["Cs", "4a", 0, 0, 0.25], ["Cs", "8h", 0.1781, 0.6781, 0], ["Zn", "4b", 0, 0.5, 0.25], ["H", "4c", 0, 0, 0], ["H", "16l", 0.1149, 0.6149, 0.3297]], "relaxed_in": "r²SCAN", "starting_structure": "a calculated one from the Materials Project"}, "ground_state": {"method": "r²SCAN", "program": "our DFT code", "energy_above_hull_meV_per_atom": 0, "magnetic_order": "none"}, "notes_on_the_results": {"notes": ["VASP then ran HSE06 on two of the defect's structures and on the perfect cell, with the atoms held. Those are the states that were stable in r²SCAN or might become so, and the hybrid hasn't tested any other charge. The valence-band top is the perfect cell's highest level, moved by r²SCAN's step from its k-point to the true top, and the gap of 3.7 eV is HSE06's by our DFT code.", "As the Fermi level rises through the gap, the defect's charge goes from +1 to 0. (+1/0) is shallow: no deeper state of its electron was found, and a hydrogen-like model with a calculated band mass of 0.53 free-electron masses binds it by roughly 0.1 eV. No negative state was found to be stable in the gap.", "Counting from the valence-band top, the study from r²SCAN's energies, in the same gap, has (+1/0) shallow, about 0.1 eV from the conduction-band bottom by a hydrogen-like model.", "At a charge of +1, it has 5 H at 2.72 to 3.17 Å and 1 Zn at 3.24 Å, and one Cs atom has moved 1.3 Å away from it.", "In HSE06 some of the charge is in a band at a charge of 0, so that state is left out.", "These further numbers aren't settled. A state at a charge of 0 isn't counted, since some of the charge is in a band. If it is counted, then by HSE06's own states, at +1 and 0, (+1/0) lies 0.20 eV below the conduction-band bottom. The energy of so spread an electron depends on the cell. At its one k-point, the perfect crystal's lowest empty level lies 0.13 eV above the conduction-band bottom, and the electron gains up to 0.08 eV by exchange with itself.", "A shallow level's depth isn't the hybrid's own, since the model takes its mass and permittivity from the study in r²SCAN. HSE06 often makes so wide a gap too narrow, by a few tenths of an eV or, in the widest, by over 2 eV, so levels may lie further from one edge or both than is given, and one just inside the true gap may be missed."], "on_the_method": {"known_error": "This sort of defect wasn't checked systematically, but donors' levels deeper than 0.1 eV were 0.3 eV from measured ones on average, and anion vacancies' 0.5 eV."}}, "run_times": {"this_property": ["Our DFT code, r²SCAN single point (18 atoms, 3×3×3 k-mesh): 7 s on 4 vCPUs (AMD EPYC).", "Our DFT code, HSE06 single point (18 atoms, 16 k-points): 36 s on 16 vCPUs (AMD EPYC).", "Our DFT code, r²SCAN single point with band energies (18 atoms, 75 k-points, bands at 4 k-points): 10 s on 4 vCPUs (AMD EPYC).", "Our DFT code, r²SCAN DFPT Γ-point phonons, permittivity and Born charges with their ground state (18 atoms, 3×3×3 k-mesh, further k-points of its own for the field's response): 28 s on 16 vCPUs (AMD EPYC).", "pydefect, finite-size charge corrections, 7 runs: 2 s each on 4 vCPUs (AMD EPYC), summing to 14 s.", "Its runs, timed or not, include those on the perfect crystal, and the semilocal search for the defect's structures."]}}